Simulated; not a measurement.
{"formula": "KMgVF6", "space_group": "Imma", "property": "effective masses", "method": {"name": "r²SCAN+U without spin–orbit coupling or phonons, as the bare bands' conductivity masses, averaged over each edge's carriers at 300 K", "program": "The DFT code and BoltzTraP2 26.3.1"}, "notes": ["A carrier's mass is the harmonic mean over directions.", "The distance to the next band is the least at one k-point, among the states within 0.1 eV of the edge.", "The moments are held in their order, which a real crystal may have lost at 300 K. Another order, even of nearly the same energy, can halve or double a heavy mass.", "Values are capped at 50 mₑ. A heavier mass is only rough, and the interpolation's noise can make it far too light.", "These masses can depend strongly on the U, and with the same U two codes differed by a quarter in one of our tests. Real carriers in such a crystal may hop as small polarons, which are left out.", "Coordinates of k are in the reciprocal axes of the conventional cell.", "The remaining notes are on the crystal's structure and ground state.", "In our tests on five chlorides and bromides, the gap in r²SCAN with a U was up to 1.5 eV too narrow. We have tested no fluoride, whose gap may be several eV too narrow.", "r²SCAN+U can choose the wrong magnetic order, or give one to a crystal that really has none."], "caution": "Some of these results are doubtful; see the notes after them.", "structure": {"cell": {"a": 7.136, "b": 7.386, "c": 10.259}, "sites": [["K", "4e", 0, 0.25, 0.5866], ["Mg", "4c", 0.25, 0.25, 0.25], ["V", "4a", 0, 0, 0], ["F", "4e", 0, 0.25, 0.3215], ["F", "4e", 0, 0.25, 0.928], ["F", "16j", 0.1941, 0.0556, 0.1218]], "relaxed_in": "r²SCAN+U (U = 1 eV on V)", "starting_structure": "a calculated one from the Alexandria database"}, "values": {"electron_mass_mₑ": "over 50", "electron_masses_by_direction_mₑ": {"along a": "over 50", "along b": "over 50", "along c": "over 50"}, "electron_density_of_states_mass_mₑ": 32, "effective_density_of_conduction_states_at_300_K_per_cm3": 4.6e+21, "conduction_bottom_at": "zone-boundary point k = (0, 0, 1)", "distance_to_the_next_conduction_band_of_its_spin_eV": 1.24, "hole_mass_mₑ": "over 50", "hole_masses_by_direction_mₑ": {"along b": "over 50", "along a": "over 50", "along c": "over 50"}, "hole_density_of_states_mass_mₑ": 37, "effective_density_of_valence_states_at_300_K_per_cm3": 5.8e+21, "valence_top_at": "Γ", "distance_to_the_next_valence_band_of_its_spin_eV": 0.06}, "ground_state": {"method": "r²SCAN+U", "program": "dft", "energy_above_hull_meV_per_atom": 31, "magnetic_order": "antiferromagnetic"}, "notes_on_the_results": {"notes": ["Electrons, whose edge lies at the zone-boundary point k = (0, 0, 1): 270 mₑ along a, 760 along b and 830 along c, with a harmonic mean of 480. Their density-of-states mass, with all bands and valleys, is 32.1 mₑ. At the edge's own wavevector, the next band of its spin lies 1.26 eV higher. Among the states within 0.1 eV of the edge, that vertical distance falls to about 1.24 eV.", "The valence band comes within 0.02 eV of its top at the zone-boundary point k = (0, 0, 1) too.", "Holes, whose edge lies at Γ: 220 mₑ along b, 580 along a and 2100 along c, with a harmonic mean of 440. Their band comes within 0.02 eV of that edge at the zone-boundary point k = (0, 0, 1), where the gap counts as direct. Their density-of-states mass, with all bands and valleys, is 37.5 mₑ. At the edge's own wavevector, the next band of its spin lies 0.13 eV lower. Among the states within 0.1 eV of the edge, that vertical distance falls to about 0.06 eV.", "The gap of these bands, 1.92 eV, is well under HSE06's, 3.75, but HSE06 can overstate the gaps of such compounds, so either may be the nearer."], "on_the_method": {"known_error": "We have no test on magnets or on bands as narrow as its electrons' and holes', whose masses depend strongly on the functional and the U, and whose real carriers often hop as small polarons."}}, "run_times": {"this_property": ["r²SCAN+U single point with band energies, 5 runs (18 atoms, 144 k-points, spin-polarised): from 7 s (bands at 1 k-point) to 76 s (bands at 320 k-points) on 16 vCPUs, summing to 2.7 min.", "BoltzTraP2, band interpolation and Boltzmann transport (18 atoms, 6 bands, 57 irreducible k-points): 4 s on 4 vCPUs (AMD EPYC).", "Together these used 44 vCPU-minutes."]}}